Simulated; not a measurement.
{"material": "NiSi₂ on GaP(110)", "family": "semiconductors under one contact", "design": {"semiconductor": "GaP", "face": "(110)", "contact": "NiSi2"}, "name": "NiSi₂ on GaP(110)", "semiconductor": "GaP", "semiconductor_face": "(110)", "contact": "NiSi2", "contact_structure": "fluorite type", "contact_space_group": "Fm-3m", "spin": "none, so any magnetic order is left out", "terminating_element": null, "segregated_element": null, "method": "Periodic cells of alternating semiconductor and contact, each with two interfaces and its own orientation of the contact, which takes the strain. The learned potential PET-MAD chose each cell's endings and arrangement. Our DFT code then relaxed all but the semiconductor's middle in r²SCAN (PAW, 480 eV). A barrier joins r²SCAN's Fermi level to the bulk's HSE06 band edges through the electrostatic potential in that middle, with spin–orbit coupling in the valence edge. It and the interface energy are means of the cell's two interfaces. The interface energy is against the bulk semiconductor and the strained contact, whose strain energy is the learned potential's, at the chemical potentials given, which are in the middle of any range that is left free, and against the pure element for any added atoms. That with no reservoir has each cell at the potentials that favour it least, of those that the two crystals allow. A relaxation has settled once its forces are under 0.12 eV/Å and the next step promises under 0.03 eV, or once they are under 0.35 eV/Å and two steps have gained under 0.03 eV.", "check_against_measurements": {"summary": "The calculated electron barriers were compared with 84 published values, for cleanly laid metals and a few silicides on 16 semiconductors, and their difference between two semiconductors under one contact was 0.42 eV off (root mean square), or 0.38 eV without two partly finished cases. Diamond, SiC, GaN and ZnO were then set aside, as their barriers had been 0.6 to 1.2 eV off in separate checks of changing the contact, and on the other eleven it was 0.30 eV off, against 0.58 eV for predicting none, with barriers that were 0.16 eV too low on average, and nearly 0.4 eV on ZnS, ZnTe and CdTe. The difference between two contacts on one III–V crystal was worse than predicting none, and so was that between two nitrides or other such compounds on Si or Ge. On Ge, counting a later comparison, six of the seven contacts that were calculated under 0.35 eV measure 0.49 to 0.60. The ordered alloys, InAs, GaSb, AlSb, AlP, BP, BAs, BeTe, CdSe, the polar faces of CdS, compound contacts on any of these but Si and Ge, hole barriers, interface energies and the effect of changing the face are unchecked.", "properties": {"electron barrier": {"bar": "missed, with an error in a change of 0.42 eV, against a bar of 0.40 and 1.50 for predicting no change, once two partly finished cases are counted", "least_change_taken_as_resolved": "0.45 eV"}}, "failed": {"a barrier's change between two contacts on one III–V crystal": "an error in a change of 0.22 eV, against a bar of 0.40 and 0.17 for predicting no change", "a barrier's change between two nitrides or other such compounds on Si or Ge": "an error in a change of 0.36 eV, against a bar of 0.40 and 0.26 for predicting no change"}}, "notes": ["every interface is clean and at 0 K; the search lets the outer 3 to 4 Å of each crystal mix, which for a reactive metal can take up most or all of the contact, as that may be only 11 Å thick", "the search is short and can miss the lowest arrangement, and the barriers have no image lowering or band bending", "the k-mesh is shifted to leave out the zone's centre, so states at a band's very edge aren't sampled; a negative barrier means that the Fermi level lies in the band, and its size is rough", "VASP supplied the band edges' small steps from the k-mesh to the true extrema, and the spin–orbit shift"], "electron_barrier_eV": 1.23, "hole_barrier_eV": 1.0, "hse06_band_gap_eV": 2.23, "interface_energy_J_per_m2": 1.03, "interface_energy_with_no_reservoir_J_per_m2": 1.31, "values_are": "means over the cells", "cells_without_a_result": 0, "barrier_standard_error_eV": 0.07, "barrier_standard_error_is": "from the 0.14 eV by which such a contact's cells usually scatter", "chemical_potentials_against_the_elements_eV": {"Ga": -0.53, "P": -0.53, "Ni": -0.53, "Si": -0.26}, "cells": [{"contact_face": "(110)", "contact_strains_percent": [1.2, 1.2], "area_angstrom2": 42.0, "formula": "Ga31Ni14P30Si26", "electron_barrier_eV": 1.22, "hole_barrier_eV": 1.01, "interface_energy_J_per_m2": 0.94, "rough_electron_barriers_at_the_semiconductors_upper_and_lower_faces_from_the_field_in_its_middle_eV": [1.04, 1.4], "k_mesh": [4, 4, 1], "largest_force_eV_per_angstrom": 0.096, "relaxation_settled": true, "thickest_mixed_layer_angstrom": 0.2, "contact_atoms": 40, "contact_atoms_over_3.6_angstrom_from_the_semiconductors": 27, "structure_from_the_learned_potential": {"lattice_angstrom": [[3.854, 5.45, 0.0], [-3.854, 5.45, 0.0], [-1.965, 1.169, 42.218]], "species": ["Ni", "Ni", "Si", "Si", "Si", "Si", "Si", "Si", "Ni", "Ni", "Si", "P", "P", "Ga", "Ga", "Ga", "Ga", "P", "P", "P", "P", "Ga", "Ga", "Ga", "Ga", "P", "P", "Ga", "P", "Ga", "P", "Ga", "P", "Ga", "P", "Ga", "P", "Ga", "P", "Ga", "P", "Ga", "P", "Ga", "P", "Ga", "P", "Ga", "P", "Ga", "P", "Ga", "P", "Ga", "P", "P", "P", "Ga", "Ga", "Ga", "Ga", "P", "P", "P", "P", "Ga", "Ga", "P", "P", "Ga", "Ga", "Si", "Si", "Ga", "Ni", "Ni", "Si", "Si", "Si", "Ni", "Si", "Si", "Ni", "Si", "Si", "Si", "Si", "Ni", "Ni", "Si", "Si", "Si", "Si", "Ni", "Ni", "Si", "Si", "Si", "Si", "Ni", "Ni"], "cartesian_positions_angstrom": [[0.018, 10.782, -17.423], [0.018, 5.354, -17.354], [2.022, 6.719, -17.272], [-1.986, 6.717, -17.273], [-1.9, 4.022, -17.223], [1.938, 4.021, -17.223], [0.02, 6.848, -15.631], [0.016, 9.511, -15.463], [1.878, 8.089, -15.454], [-1.843, 8.085, -15.455], [0.018, 3.879, -15.38], [1.967, 6.891, -13.558], [-1.939, 6.888, -13.559], [0.012, 10.924, -13.484], [0.014, 5.453, -13.4], [1.928, 8.182, -11.582], [-1.904, 8.181, -11.583], [0.012, 9.556, -11.56], [0.012, 4.08, -11.521], [1.936, 6.821, -9.64], [-1.917, 6.821, -9.64], [0.01, 10.906, -9.632], [0.01, 5.46, -9.612], [1.932, 8.18, -7.712], [-1.918, 8.18, -7.712], [0.006, 9.544, -7.703], [0.006, 4.089, -7.695], [0.004, 0.004, -5.778], [-1.924, 6.815, -5.783], [0.004, 5.455, -5.775], [1.93, 6.815, -5.783], [1.927, 2.725, -3.854], [0.0, 9.538, -3.854], [-1.927, 2.725, -3.854], [0.0, 4.088, -3.854], [0.0, 0.0, -1.927], [-1.927, 6.812, -1.927], [0.0, 5.45, -1.927], [1.927, 6.812, -1.927], [-1.927, 8.175, 0.0], [0.0, 9.538, 0.0], [-1.927, 2.725, 0.0], [0.0, 4.088, 0.0], [0.0, 0.0, 1.927], [-1.927, 6.812, 1.927], [0.0, 5.45, 1.927], [1.927, 6.812, 1.927], [1.927, 2.725, 3.854], [0.0, 9.538, 3.854], [-1.927, 2.725, 3.854], [0.0, 4.088, 3.854], [-0.003, -0.001, 5.774], [-1.93, 6.808, 5.781], [-0.004, 5.449, 5.775], [1.923, 6.806, 5.781], [-0.008, 4.077, 7.703], [-0.004, 9.527, 7.702], [-1.933, 8.173, 7.697], [1.921, 8.168, 7.698], [-0.016, 5.441, 9.62], [-0.004, 10.89, 9.619], [1.917, 6.788, 9.626], [-1.937, 6.803, 9.628], [-0.018, 4.072, 11.549], [-0.007, 9.522, 11.549], [1.915, 8.175, 11.517], [-1.939, 8.188, 11.529], [-1.943, 6.785, 13.443], [1.911, 6.76, 13.46], [0.02, 10.734, 13.555], [-0.052, 5.285, 13.556], [-1.942, 7.981, 15.405], [1.911, 7.96, 15.432], [1.913, 5.119, 15.525], [0.035, 9.31, 15.58], [-0.064, 3.86, 15.58], [-1.941, 5.064, 15.618], [-0.017, 2.464, 17.335], [-0.016, 7.914, 17.335], [-1.944, 6.584, 17.354], [-0.018, 10.676, 17.413], [-0.015, 5.226, 17.413], [1.909, 6.602, 17.406], [1.91, 5.188, 19.25], [-1.944, 5.191, 19.246], [-1.945, 7.952, 19.249], [1.908, 7.957, 19.261], [-0.019, 9.293, 19.288], [-0.018, 3.843, 19.288], [-0.019, 2.448, 21.142], [-0.017, 7.898, 21.142], [-0.021, 10.666, 21.166], [-0.016, 5.216, 21.166], [-1.946, 6.564, 21.131], [1.908, 6.56, 21.124], [1.908, 5.146, 22.995], [-1.945, 5.161, 23.016], [-1.946, 7.926, 23.066], [1.907, 7.929, 23.029], [-0.017, 9.275, 23.022], [-0.022, 3.825, 23.023]]}, "structure_relaxed_in_r2scan": {"lattice_angstrom": [[3.854, 5.45, 0.0], [-3.854, 5.45, 0.0], [-1.964, 1.206, 42.158]], "species": ["Ni", "Ni", "Si", "Si", "Si", "Si", "Si", "Si", "Ni", "Ni", "Si", "P", "P", "Ga", "Ga", "Ga", "Ga", "P", "P", "P", "P", "Ga", "Ga", "Ga", "Ga", "P", "P", "Ga", "P", "Ga", "P", "Ga", "P", "Ga", "P", "Ga", "P", "Ga", "P", "Ga", "P", "Ga", "P", "Ga", "P", "Ga", "P", "Ga", "P", "Ga", "P", "Ga", "P", "Ga", "P", "P", "P", "Ga", "Ga", "Ga", "Ga", "P", "P", "P", "P", "Ga", "Ga", "P", "P", "Ga", "Ga", "Si", "Si", "Ga", "Ni", "Ni", "Si", "Si", "Si", "Ni", "Si", "Si", "Ni", "Si", "Si", "Si", "Si", "Ni", "Ni", "Si", "Si", "Si", "Si", "Ni", "Ni", "Si", "Si", "Si", "Si", "Ni", "Ni"], "cartesian_positions_angstrom": [[0.018, 10.788, -17.401], [0.018, 5.36, -17.379], [1.989, 6.684, -17.29], [-1.953, 6.684, -17.29], [-1.897, 4.03, -17.24], [1.933, 4.03, -17.24], [0.018, 6.822, -15.623], [0.017, 9.464, -15.491], [1.891, 8.078, -15.454], [-1.856, 8.077, -15.453], [0.017, 3.925, -15.398], [1.948, 6.882, -13.533], [-1.923, 6.881, -13.532], [0.012, 10.906, -13.52], [0.012, 5.457, -13.382], [1.926, 8.192, -11.572], [-1.904, 8.191, -11.573], [0.011, 9.566, -11.559], [0.011, 4.08, -11.506], [1.935, 6.826, -9.637], [-1.918, 6.826, -9.637], [0.008, 10.912, -9.636], [0.009, 5.468, -9.611], [1.931, 8.18, -7.712], [-1.919, 8.18, -7.711], [0.006, 9.549, -7.708], [0.006, 4.093, -7.697], [0.003, 0.0, -5.783], [-1.924, 6.819, -5.778], [0.003, 5.453, -5.778], [1.931, 6.819, -5.778], [1.927, 2.725, -3.854], [0.0, 9.538, -3.854], [-1.927, 2.725, -3.854], [0.0, 4.088, -3.854], [0.0, 0.0, -1.927], [-1.927, 6.812, -1.927], [0.0, 5.45, -1.927], [1.927, 6.812, -1.927], [-1.927, 8.175, 0.0], [0.0, 9.538, 0.0], [-1.927, 2.725, 0.0], [0.0, 4.088, 0.0], [0.0, 0.0, 1.927], [-1.927, 6.812, 1.927], [0.0, 5.45, 1.927], [1.927, 6.812, 1.927], [1.927, 2.725, 3.854], [0.0, 9.538, 3.854], [-1.927, 2.725, 3.854], [0.0, 4.088, 3.854], [-0.002, -0.008, 5.779], [-1.93, 6.812, 5.779], [-0.005, 5.442, 5.779], [1.924, 6.809, 5.78], [-0.008, 4.084, 7.71], [-0.004, 9.534, 7.71], [-1.933, 8.17, 7.702], [1.921, 8.164, 7.705], [-0.016, 5.44, 9.636], [0.0, 10.89, 9.636], [1.919, 6.792, 9.628], [-1.935, 6.812, 9.628], [-0.016, 4.079, 11.556], [-0.004, 9.529, 11.556], [1.917, 8.166, 11.53], [-1.937, 8.186, 11.535], [-1.94, 6.805, 13.46], [1.914, 6.774, 13.48], [0.026, 10.745, 13.585], [-0.052, 5.295, 13.585], [-1.941, 7.981, 15.42], [1.913, 7.959, 15.448], [1.913, 5.094, 15.577], [0.033, 9.295, 15.608], [-0.06, 3.845, 15.608], [-1.941, 5.037, 15.664], [-0.018, 2.44, 17.358], [-0.015, 7.89, 17.358], [-1.943, 6.583, 17.358], [-0.017, 10.69, 17.433], [-0.016, 5.24, 17.433], [1.91, 6.599, 17.415], [1.91, 5.156, 19.245], [-1.944, 5.162, 19.244], [-1.944, 7.969, 19.236], [1.909, 7.978, 19.254], [-0.019, 9.283, 19.296], [-0.016, 3.833, 19.296], [-0.022, 2.43, 21.136], [-0.014, 7.88, 21.136], [-0.024, 10.688, 21.141], [-0.012, 5.238, 21.142], [-1.945, 6.557, 21.095], [1.908, 6.555, 21.091], [1.908, 5.143, 22.97], [-1.946, 5.147, 22.979], [-1.946, 7.975, 22.992], [1.908, 7.974, 22.976], [-0.021, 9.297, 22.985], [-0.017, 3.847, 22.985]]}}, {"contact_face": "(110)", "contact_strains_percent": [1.2, 1.2], "area_angstrom2": 63.0, "formula": "Ga42Ni22P42Si40", "electron_barrier_eV": 1.17, "hole_barrier_eV": 1.06, "interface_energy_J_per_m2": 1.07, "k_mesh": [4, 4, 1], "largest_force_eV_per_angstrom": 0.05, "relaxation_settled": true, "thickest_mixed_layer_angstrom": 0.0, "contact_atoms": 62, "contact_atoms_over_3.6_angstrom_from_the_semiconductors": 45, "structure_from_the_learned_potential": {"lattice_angstrom": [[3.854, 5.45, 0.0], [-7.707, 5.45, 0.0], [0.617, -4.515, 40.264]], "species": ["Ni", "Si", "Ni", "Si", "Ni", "Si", "Si", "Si", "Si", "Si", "Ni", "Ni", "Si", "Ni", "Si", "Ni", "Si", "Si", "P", "Ga", "P", "Ga", "Ga", "P", "P", "P", "Ga", "P", "Ga", "Ga", "Ga", "Ga", "Ga", "P", "P", "P", "Ga", "P", "Ga", "P", "Ga", "P", "Ga", "P", "Ga", "P", "Ga", "P", "Ga", "P", "Ga", "P", "Ga", "P", "Ga", "P", "Ga", "P", "Ga", "P", "Ga", "P", "Ga", "P", "Ga", "P", "Ga", "P", "Ga", "P", "Ga", "P", "Ga", "P", "Ga", "P", "Ga", "P", "P", "P", "P", "Ga", "Ga", "Ga", "Ga", "Ga", "Ga", "P", "P", "P", "P", "Ga", "P", "P", "Ga", "Ga", "Ga", "Ga", "Ga", "P", "P", "P", "Si", "Si", "Ni", "Si", "Ni", "Si", "Si", "Ni", "Si", "Si", "Si", "Si", "Si", "Ni", "Ni", "Si", "Ni", "Si", "Si", "Si", "Si", "Si", "Si", "Ni", "Ni", "Ni", "Si", "Si", "Si", "Si", "Si", "Si", "Ni", "Ni", "Ni", "Si", "Si", "Si", "Si", "Si", "Si", "Ni", "Ni", "Ni"], "cartesian_positions_angstrom": [[-3.861, 9.69, -15.611], [0.572, 1.004, -15.487], [-1.341, 2.369, -15.428], [-0.791, 4.67, -15.43], [-2.702, 6.026, -15.412], [-2.05, 8.269, -15.393], [-3.281, 3.744, -15.335], [-4.618, 7.518, -15.355], [1.867, 5.471, -15.228], [0.23, 2.894, -13.757], [2.51, 3.794, -13.676], [-5.878, 6.791, -13.636], [1.152, 7.295, -13.578], [-0.824, 8.773, -13.578], [-2.818, 10.148, -13.587], [0.308, 5.148, -13.532], [-1.499, 6.528, -13.465], [-3.962, 5.628, -13.377], [-3.899, 9.479, -11.642], [-5.856, 7.997, -11.582], [-3.785, 4.143, -11.555], [-1.979, 8.108, -11.515], [-1.842, 2.77, -11.493], [0.06, 4.154, -11.526], [1.955, 6.82, -9.626], [-1.913, 6.803, -9.598], [-3.855, 10.882, -9.698], [-5.788, 6.79, -9.596], [-3.87, 5.478, -9.586], [0.027, 5.48, -9.597], [-1.901, 2.722, -7.69], [-5.783, 8.179, -7.684], [-1.928, 8.185, -7.686], [-3.857, 9.535, -7.744], [-3.839, 4.072, -7.703], [0.01, 4.096, -7.694], [-3.848, 5.449, -5.773], [-1.927, 6.813, -5.778], [-7.706, 5.444, -5.788], [-5.777, 6.804, -5.779], [0.003, 5.458, -5.765], [-1.92, 1.358, -5.777], [-1.927, 8.175, -3.854], [-3.854, 4.088, -3.854], [-5.781, 8.175, -3.854], [-3.854, 9.538, -3.854], [-1.927, 2.725, -3.854], [0.0, 4.088, -3.854], [-3.854, 5.45, -1.927], [-1.927, 6.812, -1.927], [-7.708, 5.45, -1.927], [-5.781, 6.812, -1.927], [0.0, 5.45, -1.927], [-1.927, 1.362, -1.927], [-1.927, 8.175, 0.0], [-3.854, 4.088, 0.0], [-5.781, 8.175, 0.0], [-3.854, 9.538, 0.0], [-1.927, 2.725, 0.0], [0.0, 4.088, 0.0], [-3.854, 5.45, 1.927], [-1.927, 6.812, 1.927], [-7.708, 5.45, 1.927], [-5.781, 6.812, 1.927], [0.0, 5.45, 1.927], [-1.927, 1.362, 1.927], [-1.927, 8.175, 3.854], [-3.854, 4.088, 3.854], [-5.781, 8.175, 3.854], [-3.854, 9.538, 3.854], [-1.927, 2.725, 3.854], [0.0, 4.088, 3.854], [-3.852, 5.45, 5.775], [-1.93, 6.812, 5.782], [-7.712, 5.451, 5.775], [-5.782, 6.806, 5.78], [-0.005, 5.451, 5.769], [-1.932, 1.358, 5.789], [-0.009, 4.067, 7.684], [-3.854, 4.08, 7.701], [-3.864, 9.535, 7.704], [-1.933, 8.182, 7.699], [-5.782, 8.166, 7.699], [-1.937, 2.712, 7.719], [-0.034, 5.457, 9.571], [-3.838, 5.434, 9.622], [-3.859, 10.892, 9.629], [-5.775, 6.784, 9.624], [-1.937, 6.828, 9.63], [1.906, 6.781, 9.664], [-0.026, 4.029, 11.446], [-5.802, 8.186, 11.507], [-3.845, 9.513, 11.55], [-3.858, 4.107, 11.573], [-1.979, 2.712, 11.576], [-1.9, 8.149, 11.592], [-3.737, 5.516, 13.454], [-0.284, 5.067, 13.482], [-3.918, 10.776, 13.498], [-5.688, 6.868, 13.478], [-1.834, 6.857, 13.532], [1.935, 6.826, 13.598], [-5.775, 8.373, 15.278], [-3.279, 9.245, 15.429], [-1.404, 7.902, 15.453], [-0.709, 2.134, 15.461], [-6.573, 6.084, 15.498], [0.422, 6.475, 15.52], [-4.588, 4.643, 15.522], [0.127, 4.205, 15.59], [-1.376, 3.883, 17.239], [-5.19, 6.513, 17.267], [-0.088, 8.352, 17.266], [-2.638, 7.342, 17.258], [3.73, 5.593, 17.293], [-4.553, 8.761, 17.339], [1.842, 7.008, 17.345], [1.256, 4.732, 17.4], [-3.33, 5.134, 17.424], [0.553, 6.512, 19.206], [-4.625, 4.683, 19.214], [1.825, 2.875, 19.19], [-0.717, 2.02, 19.189], [-1.981, 5.62, 19.184], [-3.259, 9.216, 19.181], [-1.352, 7.873, 19.205], [-6.526, 6.056, 19.185], [-0.076, 4.258, 19.273], [-2.676, 7.414, 21.058], [3.748, 5.602, 21.079], [-1.387, 3.784, 21.105], [-0.056, 8.354, 21.067], [-5.218, 6.512, 21.082], [1.229, 4.704, 21.126], [-4.577, 8.778, 21.071], [1.846, 6.971, 21.104], [-3.291, 5.163, 21.056], [1.829, 2.851, 22.982], [0.514, 6.522, 22.992], [-4.617, 4.687, 22.924], [-3.294, 9.242, 22.973], [-0.725, 1.969, 22.995], [-1.959, 5.634, 22.904], [-0.074, 4.224, 23.001], [-1.37, 7.9, 22.9], [-6.516, 6.054, 22.984]]}, "structure_relaxed_in_r2scan": {"lattice_angstrom": [[3.854, 5.45, 0.0], [-7.707, 5.45, 0.0], [0.623, -4.517, 40.272]], "species": ["Ni", "Si", "Ni", "Si", "Ni", "Si", "Si", "Si", "Si", "Si", "Ni", "Ni", "Si", "Ni", "Si", "Ni", "Si", "Si", "P", "Ga", "P", "Ga", "Ga", "P", "P", "P", "Ga", "P", "Ga", "Ga", "Ga", "Ga", "Ga", "P", "P", "P", "Ga", "P", "Ga", "P", "Ga", "P", "Ga", "P", "Ga", "P", "Ga", "P", "Ga", "P", "Ga", "P", "Ga", "P", "Ga", "P", "Ga", "P", "Ga", "P", "Ga", "P", "Ga", "P", "Ga", "P", "Ga", "P", "Ga", "P", "Ga", "P", "Ga", "P", "Ga", "P", "Ga", "P", "P", "P", "P", "Ga", "Ga", "Ga", "Ga", "Ga", "Ga", "P", "P", "P", "P", "Ga", "P", "P", "Ga", "Ga", "Ga", "Ga", "Ga", "P", "P", "P", "Si", "Si", "Ni", "Si", "Ni", "Si", "Si", "Ni", "Si", "Si", "Si", "Si", "Si", "Ni", "Ni", "Si", "Ni", "Si", "Si", "Si", "Si", "Si", "Si", "Ni", "Ni", "Ni", "Si", "Si", "Si", "Si", "Si", "Si", "Ni", "Ni", "Ni", "Si", "Si", "Si", "Si", "Si", "Si", "Ni", "Ni", "Ni"], "cartesian_positions_angstrom": [[-3.836, 9.707, -15.661], [0.584, 1.016, -15.524], [-1.33, 2.378, -15.466], [-0.796, 4.682, -15.439], [-2.719, 6.027, -15.43], [-2.044, 8.266, -15.385], [-3.279, 3.737, -15.342], [-4.617, 7.512, -15.394], [1.868, 5.477, -15.24], [0.261, 2.888, -13.796], [2.53, 3.788, -13.738], [-5.871, 6.786, -13.656], [1.172, 7.295, -13.594], [-0.811, 8.759, -13.567], [-2.816, 10.132, -13.62], [0.297, 5.137, -13.531], [-1.523, 6.506, -13.472], [-3.966, 5.628, -13.351], [-3.882, 9.479, -11.659], [-5.858, 8.024, -11.606], [-3.802, 4.142, -11.532], [-1.974, 8.105, -11.501], [-1.854, 2.784, -11.501], [0.062, 4.15, -11.496], [1.946, 6.824, -9.618], [-1.916, 6.794, -9.577], [-3.864, 10.884, -9.707], [-5.798, 6.799, -9.61], [-3.885, 5.482, -9.584], [0.023, 5.479, -9.584], [-1.903, 2.723, -7.697], [-5.786, 8.176, -7.7], [-1.934, 8.192, -7.688], [-3.862, 9.54, -7.742], [-3.842, 4.075, -7.698], [0.009, 4.096, -7.681], [-3.853, 5.449, -5.779], [-1.927, 6.816, -5.774], [-7.708, 5.442, -5.797], [-5.78, 6.81, -5.779], [0.003, 5.456, -5.769], [-1.922, 1.364, -5.772], [-1.927, 8.175, -3.854], [-3.854, 4.088, -3.854], [-5.781, 8.175, -3.854], [-3.854, 9.538, -3.854], [-1.927, 2.725, -3.854], [0.0, 4.088, -3.854], [-3.854, 5.45, -1.927], [-1.927, 6.812, -1.927], [-7.708, 5.45, -1.927], [-5.781, 6.812, -1.927], [0.0, 5.45, -1.927], [-1.927, 1.362, -1.927], [-1.927, 8.175, 0.0], [-3.854, 4.088, 0.0], [-5.781, 8.175, 0.0], [-3.854, 9.538, 0.0], [-1.927, 2.725, 0.0], [0.0, 4.088, 0.0], [-3.854, 5.45, 1.927], [-1.927, 6.812, 1.927], [-7.708, 5.45, 1.927], [-5.781, 6.812, 1.927], [0.0, 5.45, 1.927], [-1.927, 1.362, 1.927], [-1.927, 8.175, 3.854], [-3.854, 4.088, 3.854], [-5.781, 8.175, 3.854], [-3.854, 9.538, 3.854], [-1.927, 2.725, 3.854], [0.0, 4.088, 3.854], [-3.853, 5.446, 5.779], [-1.93, 6.814, 5.778], [-7.714, 5.448, 5.778], [-5.782, 6.808, 5.776], [-0.006, 5.446, 5.774], [-1.932, 1.361, 5.787], [-0.007, 4.075, 7.689], [-3.854, 4.083, 7.703], [-3.861, 9.538, 7.703], [-1.932, 8.177, 7.703], [-5.783, 8.167, 7.703], [-1.935, 2.712, 7.726], [-0.032, 5.454, 9.59], [-3.839, 5.434, 9.632], [-3.861, 10.897, 9.63], [-5.774, 6.788, 9.62], [-1.935, 6.825, 9.626], [1.905, 6.789, 9.66], [-0.025, 4.029, 11.453], [-5.801, 8.184, 11.509], [-3.841, 9.51, 11.53], [-3.856, 4.107, 11.572], [-1.974, 2.706, 11.593], [-1.903, 8.152, 11.584], [-3.766, 5.519, 13.479], [-0.308, 5.056, 13.505], [-3.923, 10.772, 13.495], [-5.718, 6.875, 13.468], [-1.835, 6.857, 13.52], [1.961, 6.857, 13.639], [-5.786, 8.361, 15.295], [-3.314, 9.238, 15.422], [-1.426, 7.887, 15.457], [-0.68, 2.139, 15.505], [-6.577, 6.083, 15.505], [0.453, 6.484, 15.542], [-4.62, 4.643, 15.551], [0.115, 4.226, 15.613], [-1.369, 3.854, 17.287], [-5.192, 6.519, 17.266], [-0.075, 8.359, 17.25], [-2.658, 7.369, 17.289], [3.72, 5.588, 17.296], [-4.558, 8.768, 17.36], [1.844, 7.014, 17.378], [1.26, 4.736, 17.423], [-3.32, 5.147, 17.404], [0.548, 6.507, 19.228], [-4.616, 4.688, 19.207], [1.806, 2.872, 19.191], [-0.708, 2.032, 19.208], [-1.97, 5.64, 19.175], [-3.25, 9.227, 19.19], [-1.337, 7.889, 19.191], [-6.524, 6.059, 19.18], [-0.079, 4.266, 19.306], [-2.674, 7.422, 21.039], [3.743, 5.599, 21.073], [-1.394, 3.784, 21.118], [-0.039, 8.375, 21.048], [-5.209, 6.524, 21.08], [1.241, 4.714, 21.141], [-4.583, 8.786, 21.06], [1.853, 6.974, 21.116], [-3.285, 5.18, 21.029], [1.832, 2.851, 22.972], [0.504, 6.512, 22.986], [-4.605, 4.698, 22.902], [-3.276, 9.25, 22.949], [-0.711, 1.976, 23.0], [-1.944, 5.653, 22.868], [-0.067, 4.217, 23.01], [-1.358, 7.918, 22.857], [-6.511, 6.059, 22.974]]}}, {"contact_face": "(100)", "contact_strains_percent": [1.2, -4.6], "area_angstrom2": 84.0, "formula": "Ga52Ni38P52Si60", "electron_barrier_eV": 1.25, "hole_barrier_eV": 0.98, "interface_energy_J_per_m2": 1.04, "k_mesh": [6, 2, 1], "largest_force_eV_per_angstrom": 0.082, "relaxation_settled": true, "thickest_mixed_layer_angstrom": 0.0, "contact_atoms": 98, "contact_atoms_over_3.6_angstrom_from_the_semiconductors": 60, "structure_from_the_learned_potential": {"lattice_angstrom": [[0.0, 5.45, 0.0], [-15.415, 0.0, 0.0], [4.762, -2.756, 39.776]], "species": ["Ni", "Ni", "Ni", "Ni", "Ni", "Ni", "Si", "Si", "Si", "Si", "Si", "Si", "Si", "Si", "Si", "Si", "Si", "Si", "Ni", "Ni", "Ni", "Ni", "Ni", "Ni", "P", "Ga", "P", "Ga", "P", "Ga", "Ga", "P", "P", "P", "Ga", "P", "Ga", "P", "Ga", "Ga", "Ga", "Ga", "Ga", "Ga", "P", "P", "P", "P", "Ga", "P", "Ga", "P", "Ga", "P", "Ga", "P", "Ga", "P", "Ga", "P", "Ga", "P", "Ga", "P", "Ga", "P", "Ga", "P", "Ga", "P", "Ga", "P", "Ga", "P", "Ga", "P", "Ga", "P", "Ga", "P", "Ga", "P", "Ga", "P", "Ga", "P", "Ga", "P", "Ga", "P", "Ga", "P", "Ga", "P", "Ga", "P", "Ga", "P", "Ga", "P", "Ga", "P", "Ga", "P", "P", "P", "P", "P", "Ga", "Ga", "Ga", "Ga", "Ga", "Ga", "Ga", "Ga", "P", "P", "P", "P", "P", "Ga", "Ga", "Ga", "P", "Ga", "P", "P", "Ni", "Ni", "Ni", "Ni", "Ni", "Ni", "Ni", "Ni", "Si", "Si", "Si", "Si", "Si", "Si", "Si", "Si", "Si", "Si", "Si", "Si", "Ni", "Ni", "Ni", "Ni", "Ni", "Ni", "Si", "Si", "Si", "Si", "Si", "Si", "Si", "Si", "Si", "Si", "Si", "Si", "Ni", "Ni", "Ni", "Ni", "Ni", "Ni", "Si", "Si", "Si", "Si", "Si", "Si", "Si", "Si", "Si", "Si", "Si", "Si", "Ni", "Ni", "Ni", "Ni", "Ni", "Ni", "Si", "Si", "Si", "Si", "Si", "Si", "Si", "Si", "Si", "Si", "Si", "Si"], "cartesian_positions_angstrom": [[-1.72, 3.28, -15.894], [-4.285, 0.581, -15.853], [-9.424, 0.65, -15.796], [-14.558, 0.599, -15.806], [-6.847, 3.296, -15.74], [-12.035, 3.291, -15.711], [-2.989, 4.663, -14.54], [-0.467, 4.676, -14.518], [-10.712, 4.72, -14.456], [-8.142, 4.718, -14.429], [-2.991, 1.906, -14.476], [-0.472, 1.905, -14.446], [-5.517, 4.661, -14.352], [-10.674, 1.986, -14.31], [-13.331, 4.682, -14.28], [-5.528, 1.937, -14.297], [-8.149, 1.998, -14.248], [-13.33, 1.925, -14.23], [-6.849, 0.539, -13.148], [-4.098, 3.304, -13.13], [-14.806, 3.319, -13.098], [-1.756, 0.548, -13.12], [-11.912, 0.532, -13.048], [-9.442, 3.541, -13.006], [-7.632, 4.339, -11.789], [-6.026, 2.558, -11.743], [-3.034, 4.641, -11.755], [-1.858, 2.441, -11.694], [-0.586, 4.59, -11.713], [-10.47, 1.923, -11.658], [-13.112, 2.453, -11.651], [-11.393, 4.252, -11.627], [-5.777, 1.343, -9.716], [-13.431, 1.269, -9.626], [-7.721, 5.401, -9.699], [-9.66, 1.29, -9.576], [-3.745, 5.573, -9.629], [-1.893, 1.55, -9.519], [-0.056, 5.544, -9.58], [-11.502, 5.297, -9.499], [-5.765, 2.711, -7.765], [-13.504, 2.668, -7.713], [-9.613, 2.708, -7.688], [-1.926, 2.848, -7.606], [-3.87, 4.142, -7.744], [-7.694, 4.066, -7.743], [-15.383, 4.116, -7.708], [-11.571, 3.986, -7.614], [-11.558, -0.002, -5.762], [-13.489, 1.354, -5.767], [-7.686, -0.019, -5.796], [-9.616, 1.334, -5.777], [-3.87, 0.021, -5.778], [-5.782, 1.383, -5.803], [0.011, 0.012, -5.765], [-1.928, 1.37, -5.776], [-9.634, 2.725, -3.854], [-11.561, 4.088, -3.854], [-5.781, 2.725, -3.854], [-7.708, 4.088, -3.854], [-1.927, 2.725, -3.854], [-3.854, 4.088, -3.854], [-13.488, 2.725, -3.854], [0.0, 4.088, -3.854], [-7.708, 0.0, -1.927], [-9.634, 1.362, -1.927], [-3.854, 0.0, -1.927], [-5.781, 1.362, -1.927], [0.0, 0.0, -1.927], [-1.927, 1.362, -1.927], [-11.561, 0.0, -1.927], [-13.488, 1.362, -1.927], [-5.781, 2.725, 0.0], [-7.708, 4.088, 0.0], [-1.927, 2.725, 0.0], [-3.854, 4.088, 0.0], [-13.488, 2.725, 0.0], [0.0, 4.088, 0.0], [-9.634, 2.725, 0.0], [-11.561, 4.088, 0.0], [-3.854, 0.0, 1.927], [-5.781, 1.362, 1.927], [0.0, 0.0, 1.927], [-1.927, 1.362, 1.927], [-11.561, 0.0, 1.927], [-13.488, 1.362, 1.927], [-7.708, 0.0, 1.927], [-9.634, 1.362, 1.927], [-1.927, 2.725, 3.854], [-3.854, 4.088, 3.854], [-13.488, 2.725, 3.854], [0.0, 4.088, 3.854], [-9.634, 2.725, 3.854], [-11.561, 4.088, 3.854], [-5.781, 2.725, 3.854], [-7.708, 4.088, 3.854], [0.006, 0.006, 5.788], [-1.926, 1.364, 5.782], [-11.582, -0.009, 5.786], [-13.495, 1.376, 5.796], [-7.707, 0.005, 5.756], [-9.65, 1.338, 5.77], [-3.853, -0.002, 5.78], [-5.773, 1.349, 5.767], [-7.703, 4.0, 7.607], [-11.571, 4.073, 7.718], [-3.866, 4.084, 7.716], [-15.419, 4.114, 7.744], [-1.927, 2.773, 7.672], [-9.656, 2.72, 7.671], [-5.766, 2.683, 7.703], [-13.505, 2.725, 7.744], [-7.786, 5.334, 9.47], [-3.816, 5.475, 9.614], [-0.065, 5.51, 9.658], [-11.524, 5.404, 9.659], [-9.617, 1.341, 9.575], [-1.957, 1.491, 9.615], [-5.83, 1.246, 9.596], [-13.472, 1.321, 9.666], [-7.954, 4.326, 11.616], [-8.808, 1.981, 11.667], [-2.041, 2.627, 11.709], [-6.138, 2.263, 11.691], [-11.592, 4.365, 11.764], [-13.21, 2.392, 11.759], [-3.558, 4.655, 11.845], [-0.591, 4.677, 11.853], [-5.802, 4.677, 11.953], [-13.804, 4.732, 11.972], [-9.812, 3.615, 13.065], [-2.094, 0.479, 13.116], [-7.422, 0.62, 13.115], [-12.281, 0.626, 13.219], [-15.123, 3.183, 13.241], [-4.487, 3.159, 13.232], [-5.949, 4.676, 14.284], [-13.694, 4.667, 14.33], [-11.06, 2.055, 14.357], [-5.949, 1.873, 14.39], [-8.594, 2.043, 14.388], [-13.682, 1.903, 14.425], [-0.856, 1.814, 14.497], [-3.347, 1.802, 14.501], [-3.358, 4.602, 14.555], [-0.851, 4.608, 14.568], [-11.084, 4.76, 14.547], [-8.538, 4.75, 14.553], [-7.219, 3.301, 15.782], [-12.386, 3.314, 15.81], [-4.692, 0.51, 15.85], [-14.949, 0.518, 15.874], [-2.106, 3.21, 15.934], [-9.8, 0.674, 15.904], [-3.415, 1.871, 17.215], [-0.807, 1.871, 17.223], [-0.821, 4.609, 17.223], [-13.657, 4.634, 17.19], [-8.493, 1.978, 17.202], [-5.96, 1.926, 17.16], [-5.961, 4.627, 17.192], [-3.402, 4.606, 17.215], [-13.657, 1.926, 17.156], [-11.107, 1.981, 17.186], [-11.091, 4.689, 17.171], [-8.507, 4.687, 17.164], [-4.689, 3.266, 18.578], [-2.121, 0.524, 18.576], [-9.794, 3.334, 18.541], [-7.226, 0.567, 18.562], [-14.938, 3.262, 18.567], [-12.376, 0.572, 18.549], [-3.402, 4.632, 19.95], [-0.823, 4.616, 19.925], [-0.828, 1.909, 19.916], [-13.66, 1.907, 19.908], [-8.507, 4.657, 19.93], [-5.954, 4.651, 19.933], [-5.957, 1.917, 19.937], [-3.396, 1.908, 19.931], [-13.658, 4.646, 19.893], [-11.08, 4.67, 19.906], [-11.072, 1.932, 19.882], [-8.513, 1.945, 19.903], [-4.678, 0.57, 21.313], [-2.108, 3.265, 21.284], [-9.785, 0.577, 21.261], [-7.236, 3.28, 21.294], [-14.964, 0.545, 21.255], [-12.359, 3.278, 21.241], [-3.381, 1.925, 22.681], [-0.826, 4.643, 22.647], [-8.513, 1.912, 22.686], [-5.97, 4.668, 22.672], [-13.658, 1.906, 22.58], [-11.066, 4.628, 22.604], [-0.823, 1.896, 22.663], [-13.666, 4.623, 22.591], [-5.964, 1.927, 22.694], [-3.37, 4.661, 22.67], [-11.076, 1.922, 22.607], [-8.514, 4.659, 22.652]]}, "structure_relaxed_in_r2scan": {"lattice_angstrom": [[0.0, 5.45, 0.0], [-15.415, 0.0, 0.0], [4.732, -2.734, 39.831]], "species": ["Ni", "Ni", "Ni", "Ni", "Ni", "Ni", "Si", "Si", "Si", "Si", "Si", "Si", "Si", "Si", "Si", "Si", "Si", "Si", "Ni", "Ni", "Ni", "Ni", "Ni", "Ni", "P", "Ga", "P", "Ga", "P", "Ga", "Ga", "P", "P", "P", "Ga", "P", "Ga", "P", "Ga", "Ga", "Ga", "Ga", "Ga", "Ga", "P", "P", "P", "P", "Ga", "P", "Ga", "P", "Ga", "P", "Ga", "P", "Ga", "P", "Ga", "P", "Ga", "P", "Ga", "P", "Ga", "P", "Ga", "P", "Ga", "P", "Ga", "P", "Ga", "P", "Ga", "P", "Ga", "P", "Ga", "P", "Ga", "P", "Ga", "P", "Ga", "P", "Ga", "P", "Ga", "P", "Ga", "P", "Ga", "P", "Ga", "P", "Ga", "P", "Ga", "P", "Ga", "P", "Ga", "P", "P", "P", "P", "P", "Ga", "Ga", "Ga", "Ga", "Ga", "Ga", "Ga", "Ga", "P", "P", "P", "P", "P", "Ga", "Ga", "Ga", "P", "Ga", "P", "P", "Ni", "Ni", "Ni", "Ni", "Ni", "Ni", "Ni", "Ni", "Si", "Si", "Si", "Si", "Si", "Si", "Si", "Si", "Si", "Si", "Si", "Si", "Ni", "Ni", "Ni", "Ni", "Ni", "Ni", "Si", "Si", "Si", "Si", "Si", "Si", "Si", "Si", "Si", "Si", "Si", "Si", "Ni", "Ni", "Ni", "Ni", "Ni", "Ni", "Si", "Si", "Si", "Si", "Si", "Si", "Si", "Si", "Si", "Si", "Si", "Si", "Ni", "Ni", "Ni", "Ni", "Ni", "Ni", "Si", "Si", "Si", "Si", "Si", "Si", "Si", "Si", "Si", "Si", "Si", "Si"], "cartesian_positions_angstrom": [[-1.705, 3.26, -15.909], [-4.25, 0.55, -15.875], [-9.401, 0.627, -15.813], [-14.548, 0.581, -15.801], [-6.838, 3.27, -15.758], [-12.02, 3.253, -15.7], [-2.977, 4.634, -14.536], [-0.459, 4.657, -14.51], [-10.7, 4.706, -14.459], [-8.11, 4.707, -14.44], [-2.976, 1.893, -14.5], [-0.464, 1.891, -14.462], [-5.513, 4.64, -14.388], [-10.643, 1.977, -14.309], [-13.306, 4.658, -14.298], [-5.525, 1.918, -14.375], [-8.135, 2.0, -14.256], [-13.314, 1.905, -14.23], [-6.806, 0.547, -13.169], [-4.117, 3.259, -13.146], [-14.793, 3.297, -13.098], [-1.761, 0.523, -13.115], [-11.89, 0.524, -13.047], [-9.417, 3.571, -12.993], [-7.617, 4.369, -11.779], [-6.084, 2.544, -11.766], [-3.092, 4.644, -11.787], [-1.859, 2.476, -11.704], [-0.562, 4.585, -11.733], [-10.477, 1.939, -11.666], [-13.103, 2.426, -11.653], [-11.431, 4.232, -11.61], [-5.782, 1.383, -9.696], [-13.45, 1.278, -9.62], [-7.718, 5.42, -9.697], [-9.672, 1.289, -9.579], [-3.77, 5.576, -9.643], [-1.901, 1.538, -9.539], [-0.06, 5.533, -9.592], [-11.529, 5.3, -9.506], [-5.771, 2.727, -7.755], [-13.51, 2.674, -7.713], [-9.62, 2.715, -7.702], [-1.933, 2.843, -7.627], [-3.87, 4.151, -7.742], [-7.701, 4.082, -7.738], [-15.393, 4.117, -7.708], [-11.576, 3.997, -7.608], [-11.559, 0.002, -5.763], [-13.492, 1.356, -5.765], [-7.692, -0.013, -5.797], [-9.62, 1.346, -5.78], [-3.87, 0.024, -5.782], [-5.784, 1.387, -5.796], [0.005, 0.012, -5.77], [-1.93, 1.376, -5.779], [-9.634, 2.725, -3.854], [-11.561, 4.088, -3.854], [-5.781, 2.725, -3.854], [-7.708, 4.088, -3.854], [-1.927, 2.725, -3.854], [-3.854, 4.088, -3.854], [-13.488, 2.725, -3.854], [0.0, 4.088, -3.854], [-7.708, 0.0, -1.927], [-9.634, 1.362, -1.927], [-3.854, 0.0, -1.927], [-5.781, 1.362, -1.927], [0.0, 0.0, -1.927], [-1.927, 1.362, -1.927], [-11.561, 0.0, -1.927], [-13.488, 1.362, -1.927], [-5.781, 2.725, 0.0], [-7.708, 4.088, 0.0], [-1.927, 2.725, 0.0], [-3.854, 4.088, 0.0], [-13.488, 2.725, 0.0], [0.0, 4.088, 0.0], [-9.634, 2.725, 0.0], [-11.561, 4.088, 0.0], [-3.854, 0.0, 1.927], [-5.781, 1.362, 1.927], [0.0, 0.0, 1.927], [-1.927, 1.362, 1.927], [-11.561, 0.0, 1.927], [-13.488, 1.362, 1.927], [-7.708, 0.0, 1.927], [-9.634, 1.362, 1.927], [-1.927, 2.725, 3.854], [-3.854, 4.088, 3.854], [-13.488, 2.725, 3.854], [0.0, 4.088, 3.854], [-9.634, 2.725, 3.854], [-11.561, 4.088, 3.854], [-5.781, 2.725, 3.854], [-7.708, 4.088, 3.854], [0.01, 0.013, 5.787], [-1.921, 1.37, 5.78], [-11.576, 0.002, 5.778], [-13.49, 1.385, 5.789], [-7.702, 0.013, 5.752], [-9.643, 1.348, 5.767], [-3.848, 0.003, 5.778], [-5.768, 1.358, 5.766], [-7.693, 4.018, 7.597], [-11.553, 4.092, 7.701], [-3.852, 4.095, 7.709], [-15.407, 4.132, 7.741], [-1.914, 2.782, 7.671], [-9.642, 2.736, 7.668], [-5.757, 2.698, 7.703], [-13.49, 2.746, 7.733], [-7.768, 5.358, 9.462], [-3.788, 5.491, 9.602], [-0.042, 5.528, 9.66], [-11.505, 5.441, 9.63], [-9.594, 1.369, 9.574], [-1.936, 1.505, 9.614], [-5.804, 1.261, 9.577], [-13.45, 1.357, 9.633], [-7.923, 4.313, 11.579], [-8.802, 2.022, 11.681], [-2.041, 2.638, 11.71], [-6.151, 2.263, 11.672], [-11.608, 4.425, 11.727], [-13.135, 2.397, 11.734], [-3.565, 4.643, 11.817], [-0.569, 4.65, 11.835], [-5.792, 4.634, 11.999], [-13.813, 4.658, 12.022], [-9.841, 3.687, 13.035], [-2.087, 0.458, 13.128], [-7.436, 0.618, 13.086], [-12.329, 0.649, 13.228], [-15.157, 3.11, 13.246], [-4.443, 3.111, 13.211], [-5.955, 4.651, 14.295], [-13.702, 4.635, 14.352], [-11.058, 2.073, 14.331], [-5.945, 1.844, 14.364], [-8.62, 2.046, 14.358], [-13.697, 1.887, 14.476], [-0.864, 1.783, 14.546], [-3.342, 1.785, 14.532], [-3.358, 4.574, 14.55], [-0.853, 4.578, 14.567], [-11.103, 4.783, 14.553], [-8.546, 4.758, 14.541], [-7.217, 3.28, 15.745], [-12.39, 3.303, 15.812], [-4.696, 0.496, 15.848], [-14.959, 0.489, 15.902], [-2.103, 3.205, 15.952], [-9.802, 0.672, 15.917], [-3.431, 1.869, 17.226], [-0.808, 1.865, 17.249], [-0.825, 4.592, 17.248], [-13.651, 4.623, 17.21], [-8.49, 1.976, 17.205], [-5.968, 1.914, 17.15], [-5.972, 4.613, 17.181], [-3.415, 4.598, 17.219], [-13.656, 1.908, 17.17], [-11.11, 1.97, 17.206], [-11.098, 4.698, 17.175], [-8.5, 4.682, 17.154], [-4.703, 3.265, 18.583], [-2.137, 0.516, 18.584], [-9.792, 3.346, 18.541], [-7.224, 0.554, 18.566], [-14.928, 3.249, 18.585], [-12.381, 0.565, 18.585], [-3.42, 4.625, 19.973], [-0.829, 4.607, 19.936], [-0.836, 1.902, 19.934], [-13.665, 1.899, 19.95], [-8.511, 4.664, 19.952], [-5.962, 4.644, 19.963], [-5.965, 1.914, 19.958], [-3.413, 1.906, 19.949], [-13.664, 4.642, 19.927], [-11.072, 4.673, 19.937], [-11.065, 1.934, 19.904], [-8.515, 1.938, 19.912], [-4.691, 0.575, 21.357], [-2.111, 3.258, 21.297], [-9.781, 0.588, 21.302], [-7.25, 3.269, 21.329], [-14.986, 0.538, 21.292], [-12.352, 3.28, 21.279], [-3.392, 1.937, 22.716], [-0.842, 4.629, 22.684], [-8.519, 1.917, 22.745], [-5.985, 4.666, 22.713], [-13.666, 1.903, 22.607], [-11.066, 4.641, 22.64], [-0.842, 1.899, 22.697], [-13.677, 4.626, 22.618], [-5.98, 1.922, 22.743], [-3.381, 4.648, 22.693], [-11.078, 1.922, 22.652], [-8.522, 4.648, 22.699]]}}, {"contact_face": "(100)", "contact_strains_percent": [1.2, -4.6], "area_angstrom2": 84.0, "formula": "Ga56Ni37P57Si60", "electron_barrier_eV": 1.28, "hole_barrier_eV": 0.96, "interface_energy_J_per_m2": 1.05, "k_mesh": [4, 4, 1], "largest_force_eV_per_angstrom": 0.087, "relaxation_settled": true, "thickest_mixed_layer_angstrom": 0.0, "contact_atoms": 97, "contact_atoms_over_3.6_angstrom_from_the_semiconductors": 66, "structure_from_the_learned_potential": {"lattice_angstrom": [[7.707, 0.0, 0.0], [0.0, 10.9, 0.0], [3.8, -0.318, 42.026]], "species": ["Ni", "Ni", "Ni", "Ni", "Ni", "Ni", "Si", "Si", "Si", "Si", "Si", "Si", "Si", "Si", "Si", "Si", "Si", "Si", "Ni", "Ni", "Ni", "Ni", "Ni", "Ni", "P", "Ni", "P", "P", "P", "Ga", "Ga", "Ga", "Ga", "P", "Ga", "P", "Ga", "Ga", "P", "P", "P", "Ga", "P", "P", "Ga", "Ga", "P", "P", "Ga", "Ga", "Ga", "Ga", "Ga", "Ga", "P", "P", "P", "P", "Ga", "P", "Ga", "P", "Ga", "P", "Ga", "P", "Ga", "P", "Ga", "P", "Ga", "P", "Ga", "P", "Ga", "P", "Ga", "P", "Ga", "P", "Ga", "P", "Ga", "P", "Ga", "P", "Ga", "P", "Ga", "P", "Ga", "P", "Ga", "P", "Ga", "P", "Ga", "P", "Ga", "P", "Ga", "P", "Ga", "P", "Ga", "P", "Ga", "P", "Ga", "P", "Ga", "P", "Ga", "P", "P", "P", "P", "P", "Ga", "Ga", "Ga", "Ga", "Ga", "Ga", "P", "P", "Ga", "Ga", "P", "P", "Ga", "Ga", "P", "P", "Ga", "Ga", "P", "P", "Ni", "Ni", "Ni", "Ni", "Ni", "Ni", "Si", "Si", "Si", "Si", "Si", "Si", "Si", "Si", "Si", "Si", "Si", "Si", "Ni", "Ni", "Ni", "Ni", "Ni", "Ni", "Si", "Si", "Si", "Si", "Si", "Si", "Si", "Si", "Si", "Si", "Si", "Si", "Ni", "Ni", "Ni", "Ni", "Ni", "Ni", "Si", "Si", "Si", "Si", "Si", "Si", "Si", "Si", "Si", "Si", "Si", "Si", "Ni", "Ni", "Ni", "Ni", "Ni", "Ni", "Si", "Si", "Si", "Si", "Si", "Si", "Si", "Si", "Si", "Si", "Si", "Si"], "cartesian_positions_angstrom": [[3.918, 3.5, -18.038], [3.906, 10.621, -17.993], [0.032, 7.035, -17.971], [0.06, 3.455, -17.97], [3.872, 7.032, -17.956], [0.049, 10.644, -17.944], [2.013, 3.466, -16.697], [5.808, 7.107, -16.643], [3.987, 1.636, -16.661], [1.995, 10.57, -16.642], [1.943, 6.99, -16.612], [5.815, 3.512, -16.629], [5.805, 10.665, -16.582], [0.022, 1.608, -16.508], [7.71, 5.236, -16.462], [7.691, 8.844, -16.443], [3.895, 8.839, -16.433], [3.875, 5.23, -16.434], [2.116, 1.603, -15.542], [5.787, 1.708, -15.403], [1.913, 8.743, -15.248], [5.797, 5.338, -15.238], [1.906, 5.145, -15.153], [5.786, 8.869, -15.139], [2.044, 10.764, -14.198], [0.228, 1.407, -14.153], [1.59, 3.156, -14.066], [1.933, 7.081, -13.686], [5.773, 7.093, -13.677], [7.363, 10.036, -13.679], [4.424, 10.353, -13.595], [3.862, 5.627, -13.546], [7.71, 5.604, -13.522], [5.93, 1.323, -13.276], [1.904, 3.001, -11.682], [3.89, 4.254, -11.596], [5.789, 2.852, -11.524], [1.974, 8.071, -11.48], [7.654, 4.3, -11.529], [3.924, 9.389, -11.487], [7.711, 9.328, -11.478], [5.797, 7.997, -11.383], [1.938, 1.412, -9.843], [5.792, 1.406, -9.647], [7.715, 10.93, -9.722], [3.873, 10.93, -9.699], [1.953, 6.766, -9.547], [5.778, 6.748, -9.46], [3.868, 5.421, -9.552], [7.713, 5.467, -9.516], [1.932, 2.671, -7.78], [5.793, 2.694, -7.676], [1.939, 8.216, -7.694], [5.78, 8.248, -7.664], [0.017, 9.59, -7.742], [3.847, 9.6, -7.722], [3.853, 4.026, -7.68], [0.019, 4.037, -7.67], [0.012, 0.001, -5.779], [5.784, 6.821, -5.78], [0.011, 5.453, -5.775], [5.787, 1.345, -5.759], [3.849, 0.01, -5.769], [1.932, 6.824, -5.786], [3.852, 5.449, -5.782], [1.927, 1.364, -5.804], [1.927, 2.725, -3.854], [0.0, 9.538, -3.854], [1.927, 8.175, -3.854], [0.0, 4.088, -3.854], [5.781, 2.725, -3.854], [3.854, 9.538, -3.854], [5.781, 8.175, -3.854], [3.854, 4.088, -3.854], [3.854, 5.45, -1.927], [1.927, 1.362, -1.927], [3.854, 0.0, -1.927], [1.927, 6.812, -1.927], [0.0, 5.45, -1.927], [5.781, 1.362, -1.927], [0.0, 0.0, -1.927], [5.781, 6.812, -1.927], [5.781, 8.175, 0.0], [3.854, 4.088, 0.0], [5.781, 2.725, 0.0], [3.854, 9.538, 0.0], [1.927, 8.175, 0.0], [0.0, 4.088, 0.0], [1.927, 2.725, 0.0], [0.0, 9.538, 0.0], [0.0, 0.0, 1.927], [5.781, 6.812, 1.927], [0.0, 5.45, 1.927], [5.781, 1.362, 1.927], [3.854, 0.0, 1.927], [1.927, 6.812, 1.927], [3.854, 5.45, 1.927], [1.927, 1.362, 1.927], [1.927, 2.725, 3.854], [0.0, 9.538, 3.854], [1.927, 8.175, 3.854], [0.0, 4.088, 3.854], [5.781, 2.725, 3.854], [3.854, 9.538, 3.854], [5.781, 8.175, 3.854], [3.854, 4.088, 3.854], [3.851, 5.453, 5.776], [1.923, 1.34, 5.78], [3.85, -0.001, 5.777], [1.924, 6.833, 5.788], [-0.002, 5.453, 5.776], [5.776, 1.34, 5.78], [-0.004, -0.001, 5.777], [5.778, 6.833, 5.788], [-0.006, 3.968, 7.641], [3.848, 3.968, 7.64], [7.701, 9.639, 7.765], [3.847, 9.639, 7.765], [1.92, 8.273, 7.672], [5.774, 8.273, 7.672], [1.921, 2.626, 7.752], [5.775, 2.626, 7.752], [7.698, 5.419, 9.428], [3.844, 5.419, 9.428], [1.918, 6.732, 9.426], [5.772, 6.732, 9.426], [7.699, 10.937, 9.809], [3.845, 10.937, 9.809], [5.772, 1.47, 9.856], [1.918, 1.47, 9.856], [1.915, 7.832, 11.464], [5.769, 7.832, 11.463], [3.842, 9.244, 11.539], [7.696, 9.244, 11.538], [5.766, 3.142, 11.635], [1.912, 3.142, 11.635], [7.69, 4.708, 11.698], [3.837, 4.708, 11.698], [7.69, 6.597, 13.088], [3.836, 6.597, 13.088], [3.84, 3.082, 13.274], [7.694, 3.082, 13.273], [7.692, 10.418, 13.352], [3.838, 10.418, 13.354], [1.91, 6.729, 14.289], [5.764, 6.729, 14.29], [5.766, 10.429, 14.484], [1.912, 10.429, 14.484], [1.914, 3.065, 14.477], [5.768, 3.065, 14.477], [3.84, 8.507, 14.502], [7.694, 8.507, 14.501], [7.695, 1.3, 14.639], [3.841, 1.3, 14.64], [7.696, 4.918, 14.606], [3.842, 4.918, 14.606], [5.769, 8.508, 15.862], [1.914, 8.508, 15.862], [1.916, 4.94, 15.911], [5.77, 4.94, 15.912], [5.77, 1.325, 16.012], [1.915, 1.326, 16.011], [3.842, 8.533, 17.167], [3.843, 4.927, 17.211], [3.843, 1.298, 17.262], [7.696, 8.531, 17.169], [7.697, 4.929, 17.211], [7.697, 1.298, 17.264], [1.915, 10.338, 17.26], [1.915, 6.742, 17.298], [1.915, 3.138, 17.338], [5.769, 10.338, 17.26], [5.77, 6.742, 17.298], [5.769, 3.138, 17.337], [7.698, 6.74, 18.623], [7.698, 3.124, 18.659], [7.698, 10.342, 18.612], [3.843, 6.741, 18.614], [3.843, 3.122, 18.658], [3.842, 10.344, 18.613], [1.922, 6.742, 19.919], [1.919, 3.105, 19.965], [1.918, 10.355, 19.94], [5.768, 6.742, 19.915], [5.77, 3.107, 19.959], [5.771, 10.356, 19.935], [7.698, 8.545, 20.034], [7.698, 4.939, 20.038], [7.702, 1.273, 20.026], [3.841, 8.544, 20.03], [3.843, 4.941, 20.033], [3.843, 1.273, 20.032], [5.763, 4.942, 21.329], [5.775, 1.275, 21.35], [5.765, 8.534, 21.336], [1.926, 4.941, 21.332], [1.921, 1.273, 21.364], [1.92, 8.533, 21.347], [7.699, 4.957, 22.625], [7.704, 1.278, 22.701], [7.694, 8.517, 22.663], [3.845, 4.931, 22.656], [3.849, 1.273, 22.716], [3.844, 8.534, 22.678], [5.758, 6.734, 22.768], [5.772, 3.119, 22.724], [5.769, 10.347, 22.743], [1.904, 6.732, 22.772], [1.939, 3.126, 22.744], [1.927, 10.343, 22.768]]}, "structure_relaxed_in_r2scan": {"lattice_angstrom": [[7.707, 0.0, 0.0], [0.0, 10.9, 0.0], [3.806, -0.325, 42.049]], "species": ["Ni", "Ni", "Ni", "Ni", "Ni", "Ni", "Si", "Si", "Si", "Si", "Si", "Si", "Si", "Si", "Si", "Si", "Si", "Si", "Ni", "Ni", "Ni", "Ni", "Ni", "Ni", "P", "Ni", "P", "P", "P", "Ga", "Ga", "Ga", "Ga", "P", "Ga", "P", "Ga", "Ga", "P", "P", "P", "Ga", "P", "P", "Ga", "Ga", "P", "P", "Ga", "Ga", "Ga", "Ga", "Ga", "Ga", "P", "P", "P", "P", "Ga", "P", "Ga", "P", "Ga", "P", "Ga", "P", "Ga", "P", "Ga", "P", "Ga", "P", "Ga", "P", "Ga", "P", "Ga", "P", "Ga", "P", "Ga", "P", "Ga", "P", "Ga", "P", "Ga", "P", "Ga", "P", "Ga", "P", "Ga", "P", "Ga", "P", "Ga", "P", "Ga", "P", "Ga", "P", "Ga", "P", "Ga", "P", "Ga", "P", "Ga", "P", "Ga", "P", "Ga", "P", "P", "P", "P", "P", "Ga", "Ga", "Ga", "Ga", "Ga", "Ga", "P", "P", "Ga", "Ga", "P", "P", "Ga", "Ga", "P", "P", "Ga", "Ga", "P", "P", "Ni", "Ni", "Ni", "Ni", "Ni", "Ni", "Si", "Si", "Si", "Si", "Si", "Si", "Si", "Si", "Si", "Si", "Si", "Si", "Ni", "Ni", "Ni", "Ni", "Ni", "Ni", "Si", "Si", "Si", "Si", "Si", "Si", "Si", "Si", "Si", "Si", "Si", "Si", "Ni", "Ni", "Ni", "Ni", "Ni", "Ni", "Si", "Si", "Si", "Si", "Si", "Si", "Si", "Si", "Si", "Si", "Si", "Si", "Ni", "Ni", "Ni", "Ni", "Ni", "Ni", "Si", "Si", "Si", "Si", "Si", "Si", "Si", "Si", "Si", "Si", "Si", "Si"], "cartesian_positions_angstrom": [[3.916, 3.521, -18.065], [3.91, 10.63, -18.013], [0.023, 7.055, -17.981], [0.071, 3.473, -17.983], [3.848, 7.049, -17.965], [0.026, 10.661, -17.941], [2.021, 3.47, -16.685], [5.793, 7.11, -16.625], [3.989, 1.652, -16.704], [1.993, 10.564, -16.644], [1.929, 6.99, -16.592], [5.82, 3.546, -16.652], [5.79, 10.687, -16.555], [0.041, 1.62, -16.524], [7.72, 5.254, -16.472], [7.678, 8.857, -16.445], [3.876, 8.851, -16.438], [3.853, 5.242, -16.444], [2.138, 1.592, -15.555], [5.79, 1.754, -15.432], [1.894, 8.754, -15.228], [5.789, 5.342, -15.236], [1.893, 5.145, -15.119], [5.764, 8.865, -15.132], [2.042, 10.78, -14.159], [0.243, 1.389, -14.162], [1.621, 3.129, -14.071], [1.923, 7.082, -13.687], [5.755, 7.107, -13.672], [7.359, 10.033, -13.687], [4.414, 10.344, -13.591], [3.864, 5.618, -13.572], [7.688, 5.612, -13.539], [5.926, 1.28, -13.292], [1.916, 3.0, -11.68], [3.906, 4.253, -11.608], [5.791, 2.825, -11.563], [1.973, 8.057, -11.484], [7.65, 4.283, -11.549], [3.922, 9.368, -11.487], [7.707, 9.318, -11.485], [5.798, 7.978, -11.388], [1.934, 1.408, -9.842], [5.789, 1.402, -9.663], [7.71, 10.925, -9.738], [3.87, 10.923, -9.711], [1.951, 6.757, -9.548], [5.779, 6.739, -9.463], [3.868, 5.416, -9.564], [7.712, 5.453, -9.532], [1.932, 2.665, -7.782], [5.791, 2.685, -7.69], [1.936, 8.212, -7.699], [5.78, 8.245, -7.671], [0.016, 9.589, -7.748], [3.846, 9.596, -7.728], [3.854, 4.024, -7.687], [0.016, 4.032, -7.679], [0.011, -0.002, -5.785], [5.784, 6.82, -5.781], [0.009, 5.447, -5.783], [5.786, 1.346, -5.761], [3.849, 0.007, -5.774], [1.93, 6.823, -5.786], [3.851, 5.446, -5.789], [1.928, 1.361, -5.8], [1.927, 2.725, -3.854], [0.0, 9.538, -3.854], [1.927, 8.175, -3.854], [0.0, 4.088, -3.854], [5.781, 2.725, -3.854], [3.854, 9.538, -3.854], [5.781, 8.175, -3.854], [3.854, 4.088, -3.854], [3.854, 5.45, -1.927], [1.927, 1.362, -1.927], [3.854, 0.0, -1.927], [1.927, 6.812, -1.927], [0.0, 5.45, -1.927], [5.781, 1.362, -1.927], [0.0, 0.0, -1.927], [5.781, 6.812, -1.927], [5.781, 8.175, 0.0], [3.854, 4.088, 0.0], [5.781, 2.725, 0.0], [3.854, 9.538, 0.0], [1.927, 8.175, 0.0], [0.0, 4.088, 0.0], [1.927, 2.725, 0.0], [0.0, 9.538, 0.0], [0.0, 0.0, 1.927], [5.781, 6.812, 1.927], [0.0, 5.45, 1.927], [5.781, 1.362, 1.927], [3.854, 0.0, 1.927], [1.927, 6.812, 1.927], [3.854, 5.45, 1.927], [1.927, 1.362, 1.927], [1.927, 2.725, 3.854], [0.0, 9.538, 3.854], [1.927, 8.175, 3.854], [0.0, 4.088, 3.854], [5.781, 2.725, 3.854], [3.854, 9.538, 3.854], [5.781, 8.175, 3.854], [3.854, 4.088, 3.854], [3.851, 5.451, 5.783], [1.924, 1.342, 5.778], [3.851, -0.001, 5.776], [1.924, 6.833, 5.792], [-0.002, 5.451, 5.783], [5.778, 1.343, 5.778], [-0.003, -0.001, 5.776], [5.778, 6.833, 5.792], [-0.004, 3.973, 7.645], [3.849, 3.972, 7.644], [7.703, 9.63, 7.756], [3.849, 9.63, 7.756], [1.923, 8.262, 7.692], [5.776, 8.262, 7.691], [1.922, 2.63, 7.753], [5.776, 2.63, 7.753], [7.702, 5.418, 9.443], [3.848, 5.416, 9.442], [1.922, 6.73, 9.455], [5.774, 6.73, 9.453], [7.702, 10.942, 9.78], [3.849, 10.944, 9.779], [5.775, 1.467, 9.848], [1.921, 1.466, 9.848], [1.924, 7.85, 11.498], [5.772, 7.853, 11.494], [3.848, 9.26, 11.51], [7.702, 9.254, 11.512], [5.767, 3.1, 11.67], [1.916, 3.098, 11.672], [7.692, 4.697, 11.71], [3.837, 4.697, 11.709], [7.69, 6.614, 13.051], [3.841, 6.612, 13.051], [3.846, 3.047, 13.251], [7.699, 3.046, 13.249], [7.696, 10.384, 13.36], [3.843, 10.384, 13.362], [1.914, 6.746, 14.258], [5.766, 6.742, 14.263], [5.77, 10.425, 14.518], [1.915, 10.424, 14.518], [1.918, 3.058, 14.481], [5.773, 3.058, 14.481], [3.843, 8.487, 14.504], [7.696, 8.488, 14.504], [7.695, 1.283, 14.626], [3.843, 1.283, 14.626], [7.696, 4.903, 14.534], [3.846, 4.902, 14.536], [5.771, 8.501, 15.867], [1.915, 8.5, 15.863], [1.915, 4.962, 15.876], [5.772, 4.96, 15.878], [5.77, 1.322, 16.019], [1.914, 1.32, 16.017], [3.841, 8.534, 17.17], [3.844, 4.942, 17.19], [3.842, 1.305, 17.279], [7.698, 8.53, 17.174], [7.697, 4.945, 17.193], [7.697, 1.307, 17.281], [1.916, 10.337, 17.251], [1.916, 6.743, 17.29], [1.915, 3.149, 17.308], [5.77, 10.339, 17.256], [5.774, 6.743, 17.293], [5.771, 3.151, 17.31], [7.701, 6.744, 18.633], [7.698, 3.145, 18.658], [7.7, 10.342, 18.622], [3.843, 6.744, 18.613], [3.842, 3.142, 18.652], [3.837, 10.343, 18.624], [1.927, 6.749, 19.932], [1.92, 3.122, 19.976], [1.914, 10.354, 19.962], [5.764, 6.754, 19.926], [5.768, 3.126, 19.974], [5.769, 10.361, 19.947], [7.695, 8.547, 20.038], [7.699, 4.95, 20.041], [7.7, 1.282, 20.007], [3.841, 8.542, 20.029], [3.844, 4.954, 20.027], [3.847, 1.283, 20.01], [5.759, 4.959, 21.331], [5.772, 1.283, 21.351], [5.758, 8.547, 21.342], [1.932, 4.953, 21.343], [1.921, 1.282, 21.357], [1.921, 8.536, 21.362], [7.695, 4.974, 22.634], [7.703, 1.284, 22.721], [7.686, 8.518, 22.68], [3.85, 4.943, 22.671], [3.847, 1.281, 22.743], [3.845, 8.545, 22.706], [5.748, 6.744, 22.776], [5.777, 3.134, 22.723], [5.766, 10.349, 22.764], [1.898, 6.739, 22.791], [1.948, 3.133, 22.742], [1.929, 10.35, 22.774]]}}], "notes_on_the_results": {"notes": ["the search could add or remove atoms at the chemical potentials given, as if from a reservoir, and the interface energy includes what that gained; had the two crystals been their only source, with pure elements left over, the same cells would give 1.31 J/m², or less if those elements reacted in turn"]}, "run_times": ["structure search with the learned potential PET-MAD, 4 runs (101 to 210 atoms): 622 to 1,547 s each on 16 vCPUs (AMD EPYC).", "r²SCAN relaxation in our DFT code, 4 runs (101 to 210 atoms): 77 to 360 s each on 16 vCPUs (AMD EPYC, Intel Xeon).", "r²SCAN single point in our DFT code (101 atoms): 487 s on 16 vCPUs (Intel Xeon).", "r²SCAN single point in our DFT code, 2 runs (146 to 202 atoms): 226 to 351 s each on 16 vCPUs (AMD EPYC, Intel Xeon).", "r²SCAN single point in our DFT code (210 atoms): 209 s on 60 vCPUs (AMD EPYC)."]}